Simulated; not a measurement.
{"formula": "BaWO4", "space_group": "I4_1/a", "property": "the electronic and static permittivities, Born charges and optical vibrations at Γ", "method": {"name": "the dielectric response, starting from the crystal as relaxed in PBE", "program": "our DFT code", "run_in": "PBE", "as_run": ["Our DFT code calculated the response to a field and the vibrations at Γ by perturbation theory in PBE, for the relaxed crystal."], "by_quantity": ["birefringence: PBE, of the electrons alone, at long wavelengths; in size", "refractive index: PBE, of the electrons alone, at long wavelengths"], "in_general": "Perturbation theory gives the electronic permittivity and, except in most magnets, the Born charges. Where it can't take the ground state's functional, another stands in. Harmonic vibrations give the ions' part. Against measurements, r²SCAN's electronic permittivity was typically 5% off (HSE06's 2%), at worst 31% high or 66% low, and the top frequency 3%. Across 120 crystals, r²SCAN's static permittivity was typically 4% off below 20, and 21% above. Our DFT code gives the electrons' response and force constants. A repeat uses VASP. Our own scripts take slopes where runs give only forces or Berry phases, impose symmetry and sum rules, find the modes, and apply Gonze and Lee's formulas."}, "notes": ["Our DFT code calculated the response to a field and the vibrations at Γ by perturbation theory in PBE, for the relaxed crystal."], "values": {"electronic_permittivity": 3.37, "static_permittivity": 9.8, "refractive_index": 1.836, "birefringence": 0.002, "lowest_optical_vibration_at_Γ_in_cm⁻¹": 63, "highest_vibration_at_Γ_without_the_longitudinal_shift_in_cm⁻¹": 904, "highest_vibration_at_Γ_with_the_longitudinal_shift_in_cm⁻¹": 904}, "structure": {"origin_choice": 2, "cell": {"a": 5.689, "c": 12.867}, "sites": [["Ba", "4a", 0, 0.25, 0.125], ["W", "4b", 0, 0.25, 0.625], ["O", "16f", 0.1213, 0.0175, 0.7028]], "relaxed_in": "PBE", "starting_structure": "a calculated one from the Materials Project"}, "notes_on_the_results": {"notes": ["Electronic permittivity ε∞, with the ions held: 3.37 in the plane of a and b and 3.37 along c, with a mean of 3.37. Well below the gap and above the vibrations, the mean gives a refractive index of 1.836, and the birefringence is 0.002, with the lower index for a field along c.", "Born charges in e, as means over directions: Ba +3.03, W +3.82, O −1.71 (principal values −3.17, −1.11 and −0.85).", "Static permittivity, with the ions free and the cell held: 10.3 in the plane of a and b and 8.76 along c, with a mean of 9.79. Of the 6.42 that the ions add to the mean, 3.49 comes from the vibration at 97 cm⁻¹ (kinetic energy 53% Ba, 29% O and 18% W) and 1.25 from that at 101 cm⁻¹ (64% Ba and 30% W). The polar vibrations' mean frequency, weighted by what each adds and taken over inverse squares, is 111 cm⁻¹.", "Optical vibrations at Γ, without the longitudinal shift, run from 63 to 904 cm⁻¹, and number 33. The lowest one's kinetic energy is 74% W, 16% O and 10% Ba, and the highest one's 100% O. With the field that a long polar wave brings, the polar vibrations reach 868 cm⁻¹ at most, so the highest frequency is still the 904 of one that isn't polar."]}, "run_times": {"this_calculation": ["Our DFT code, PBE DFPT Γ-point phonons, permittivity and Born charges with their ground state (12 atoms, 4×4×4 k-mesh): 39 s on 16 vCPUs (Intel Xeon)."]}}